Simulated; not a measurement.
{"formula": "HfCo2", "space_group": "R3m", "property": "relaxed structure and ground state", "method": {"name": "PBE0", "program": "dft", "in_general": "The crystal is relaxed with density functional theory in a plane-wave PAW code, using PBE0, a hybrid functional with a quarter of exact exchange, with spin. DFT starts from a learned potential's guess (PET-MAD or PET-OMat) where that lies near the starting structure, and from the starting structure too where the guess goes far. A few collinear magnetic orders are tried wherever a moment survives, and the relaxation keeps the starting symmetry unless such an order lowers it. All this is at 0 K, for perfectly ordered crystals, without zero-point energy, spin–orbit coupling, a Hubbard U or long-range dispersion forces. Here r²SCAN relaxes each crystal first and searches its magnetic orders. PBE0 then relaxes it again on a coarser k-mesh, and its energy is corrected to the usual mesh by the change that r²SCAN shows between the two. In HSE06, where we tested it, that leaves an error of about 2 meV per atom in an insulator, and up to 20 in a metal. Where both functionals give a crystal no moments and a gap of over 0.15 eV, and r²SCAN shows that the coarser mesh displaces its structure, that is corrected in the same way.", "caveats": ["In a magnetic alloy or element, PBE0 has several states of the d orbitals, and one of lower symmetry may lie below this one. In our tests in HSE06 one did in four of eight such metals, by 0.04 to 0.21 eV per atom. Opposed spins can themselves lower the symmetry and reach such a state, so the difference between the two orders may be off by as much.", "The hcp Co that was compared keeps the crystal's symmetry. In our tests in HSE06, a state of its d orbitals with lower symmetry lay up to 0.11 eV per atom below that, though still above fcc Co."]}, "notes": ["In a magnetic alloy or element, PBE0 has several states of the d orbitals, and one of lower symmetry may lie below this one. In our tests in HSE06 one did in four of eight such metals, by 0.04 to 0.21 eV per atom. Opposed spins can themselves lower the symmetry and reach such a state, so the difference between the two orders may be off by as much.", "PBE0 began from r²SCAN's result, and ran on a coarser k-mesh. Its energy is corrected to the usual mesh by the change that r²SCAN shows between the two, which in a metal leaves it uncertain by 5 to 20 meV per atom.", "The hcp Co that was compared keeps the crystal's symmetry. In our tests in HSE06, a state of its d orbitals with lower symmetry lay up to 0.11 eV per atom below that, though still above fcc Co."], "structure": {"cell": {"a": 4.797, "c": 13.466}, "sites": [["Hf", "3a", 0, 0, 0], ["Hf", "3a", 0, 0, 0.227], ["Co", "3a", 0, 0, 0.6097], ["Co", "9b", 0.1677, 0.8323, 0.4438]], "relaxed_in": "PBE0", "starting_structure": "a measured one from the Crystallography Open Database", "before_relaxation": {"space_group": "Fd-3m", "origin_choice": 2, "cell": {"a": 6.898}, "sites": [["Hf", "8a", 0.125, 0.125, 0.125], ["Co", "16d", 0.5, 0.5, 0.5]]}}, "values": {"volume_Å3_per_atom": 14.91, "density_g_per_cm3": 11.0, "formation_energy_eV_per_atom": -0.176, "band_gap_eV": 0.0, "magnetic_order": "antiferromagnetic", "net_spin_moment_μB_per_formula_unit": 0.0, "largest_atomic_spin_moment_μB": 2.02}, "measured": ["The calculation began from the structure of COD 1524140 (Buschow et al., Journal of the Less-Common Metals 59, 61, 1978)."], "notes_on_the_results": {"notes": ["Relaxed HfCo₂: space group R3m, 6 atoms in the primitive cell, 14.91 Å³ per atom, 11.00 g/cm³", "The crystal began in space group Fd-3m with 6 atoms in the primitive cell, and lost some of that symmetry.", "Neighbours: Hf1 has 12 Co (6 at 2.82, 3 at 2.87 and 3 at 3.30 Å) and 4 Hf (1 at 3.06 and 3 at 3.12 Å). Hf2 has 12 Co (3 at 2.85, 6 at 2.87 and 3 at 3.23 Å) and 4 Hf (1 at 3.06 and 3 at 3.12 Å). Co1 has 6 Co (3 at 2.63 and 3 at 2.64 Å) and 6 Hf (3 at 2.85 and 3 at 2.87 Å) [icosahedron]. Co2 has 6 Co at 2.38 to 2.64 Å and 6 Hf (4 at 2.82 to 2.87 and 2 at 3.23 to 3.30 Å) [icosahedron].", "Formation energy: −0.176 eV per atom, from hcp Hf (space group P6_3/mmc) and ferromagnetic fcc Co (space group Fm-3m; PBE0 puts this form 130 meV per atom lower than hcp Co).", "Magnetism: antiferromagnetic, with no net moment. Spins are parallel out to 2.41 Å, and opposed in half of the Co1–Co2 pairs at 2.64 Å. The spins form (001) layers 2.3 Å apart, two up and two down. The moments within atomic spheres, whose radii are about 0.4 of each atom's shortest bond and so grow with it, are Hf2 ±0.05, Hf1 ±0.35, Co2 ±2.02, Co1 ±1.88 μB. r²SCAN searched the magnetic orders from six collinear starts, and its best with opposed spins was then relaxed in PBE0, as were parallel spins. In PBE0 it lies 45 meV per Co below them, give or take 30 on these k-meshes. In r²SCAN itself, the best order with opposed spins lies 70 meV per Co above parallel spins.", "r²SCAN had relaxed the crystal to 13.63 Å³ per atom.", "Band gap (PBE0): none, so it is a metal."]}, "run_times": {"this_calculation": ["r²SCAN single point, 14 runs: from 4 s (6 atoms, 7×7×7 k-mesh, light settings) to 33 s (12 atoms, 256 k-points, spin-polarised, light settings) on 4 vCPUs (AMD EPYC), summing to 3.4 min.", "r²SCAN single point, 2 runs (12 atoms, spin-polarised): 18 s (500 k-points) and 27 s (578 k-points) on 16 vCPUs (AMD EPYC).", "r²SCAN relaxation (6 atoms, 8×8×8 k-mesh, spin-polarised, 5 steps): 13 s on 4 vCPUs (AMD EPYC).", "r²SCAN relaxation, 3 runs (spin-polarised): from 9 s (6 atoms, 8×8×8 k-mesh, 2 steps) to 32 s (12 atoms, 256 k-points, 8 steps) on 16 vCPUs, summing to 69 s.", "PBE0 single point, 4 runs (6 atoms, 6×6×6 k-mesh, spin-polarised): 86 s to 4.0 min each on 16 vCPUs, summing to 10 min.", "PBE0 single point, 2 runs (12 atoms, 108 k-points, spin-polarised): 14 to 17 min each on 32 vCPUs.", "PBE0 relaxation (6 atoms, 6×6×6 k-mesh, spin-polarised, 4 steps): 5.2 min on 16 vCPUs (Intel Xeon).", "PBE0 relaxation, 2 runs (12 atoms, spin-polarised): 14 min (81 k-points, 6 steps) and 40 min (108 k-points, 9 steps) on 32 vCPUs (AMD EPYC).", "Together these used 50 vCPU-hours."]}}